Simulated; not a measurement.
{"formula": "Ba3Er2P4S16", "space_group": "Pbcn", "property": "the gap and the moments in a hybrid functional", "method": {"name": "a hybrid functional, starting from the crystal as relaxed in r²SCAN", "program": "dft", "settings": {"hybrid": "r2SCAN0"}, "run_in": "r²SCAN0", "as_run": ["The DFT code calculated the crystal as relaxed in r²SCAN, with no atom moved, in r²SCAN0, which has 25% exact exchange at every range, with the rest of exchange and correlation from r²SCAN."], "in_general": "Bands and any moments are made self-consistent in the hybrid from the ground state's magnetic order, with atoms held and without spin–orbit coupling. The less a crystal screens, the more exact exchange it needs. In our tests against 125 nonmagnetic solids' measured gaps, HSE06 was mostly nearer where PBE0 gave under 5 eV, which averaged 0.5 too wide. PBE0 was nearer above. Beyond 6.5 eV both fell short. The DFT code gives the levels and the moments, and our own scripts find the band edges among them.", "caveats": ["The 4f electrons of Er are held in the core, so these bands lack their levels, some of which may really lie inside a gap.", "Our PAW files hold the 4f electrons of Er in the core, as those of a trivalent ion, so its 4f moments and levels are left out unless a method treats that shell by name."]}, "notes": ["The DFT code calculated the crystal as relaxed in r²SCAN, with no atom moved, in r²SCAN0, which has 25% exact exchange at every range, with the rest of exchange and correlation from r²SCAN.", "The 4f electrons of Er are held in the core, so these bands lack their levels, some of which may really lie inside a gap."], "structure": {"cell": {"a": 19.251, "b": 10.324, "c": 12.657}, "sites": [["Ba", "4c", 0, 0.117, 0.25], ["Ba", "8d", 0.2269, 0.2103, 0.6086], ["Er", "8d", 0.0731, 0.3721, 0.8874], ["P", "8d", 0.102, 0.495, 0.14], ["P", "8d", 0.131, 0.0643, 0.9514], ["S", "8d", 0.0159, 0.3881, 0.0984], ["S", "8d", 0.0321, 0.1217, 0.9152], ["S", "8d", 0.068, 0.3209, 0.6706], ["S", "8d", 0.1472, 0.0709, 0.1125], ["S", "8d", 0.1499, 0.1138, 0.3938], ["S", "8d", 0.1512, 0.4339, 0.2701], ["S", "8d", 0.1666, 0.4955, 0.5138], ["S", "8d", 0.191, 0.2106, 0.8854]], "relaxed_in": "r²SCAN", "starting_structure": "a measured one from the Crystallography Open Database"}, "values": {"band_gap_by_r²SCAN0_in_eV": 4.35}, "notes_on_the_results": {"notes": ["Band gap (r²SCAN0): 4.35 eV, indirect, from Γ to a point near k = (0.04, 0.21, 0.22). At their nearest, the two edges' k-points lie 0.17 Å⁻¹ apart. The least direct gap is 4.37 eV, at a point near k = (0, 0, 0.17). r²SCAN's own gap is 2.75 eV, and its least direct gap is 2.77 eV. Here k is in the reciprocal axes of the conventional cell."]}, "run_times": {"this_calculation": ["r²SCAN0 single point with band energies (100 atoms, 2 k-points, bands at 2 k-points): 3.4 h on 32 vCPUs (Intel Xeon)."]}}